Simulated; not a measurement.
{"formula": "MnGa2Se4", "space_group": "P-42m", "property": "band gap and magnetic moments under pressure", "method": {"name": "r²SCAN+rVV10, from cells of slightly less and more volume with the shape and atoms relaxed, at 0 K", "program": "dft", "known_error": "In our tests of r²SCAN on nine mostly stiff crystals without moments, the gap's dE/d ln V was on average 1.0 eV from the measured one and its dE/dP 7 meV per GPa, though a soft crystal's error per GPa can be many times that, and those tests say nothing of a magnet's slopes."}, "notes": ["The remaining notes are on the crystal's structure and ground state.", "Without a U, the gap in r²SCAN+rVV10 of a compound with moments on an open d shell can be several times too narrow.", "r²SCAN+rVV10 can choose the wrong magnetic order, or give one to a crystal that really has none."], "caution": "The crystal's structure or ground state is in some doubt; see the notes after the results.", "structure": {"cell": {"a": 5.443, "c": 5.796}, "sites": [["Mn", "1a", 0, 0, 0], ["Ga", "2f", 0.5, 0, 0.5], ["Se", "4n", 0.2687, 0.2687, 0.2469]], "relaxed_in": "r²SCAN+rVV10", "starting_structure": "a calculated one from the Alexandria database"}, "values": {"gap_slope_with_pressure_meV_per_GPa": 35.7, "gap_slope_with_log_volume_eV": -1.63, "least_direct_gap_slope_with_log_volume_eV": -2.0, "log_moment_slope_with_log_volume": 0.07, "hydrostatic_bulk_modulus_GPa": 45.6}, "measured": ["Measured on MnGa2Se4 (low-pressure tetragonal phase, I-4): bulk modulus 44 GPa (high-pressure X-ray diffraction)."], "ground_state": {"method": "r²SCAN+rVV10", "program": "dft", "energy_above_hull_meV_per_atom": 11, "band_gap_eV": 1.17, "magnetic_order": "antiferromagnetic"}, "notes_on_the_results": {"notes": ["With 2% less and more volume (steps of 0.02 in ln V), and the shape and atoms relaxed, in the same magnetic order, the pressure changes by +0.95 and −0.87 GPa, which is a bulk modulus of 45.6 GPa. Each 1% of volume changes a by 0.26% and c by 0.48%.", "The r²SCAN+rVV10 gap changes by +32 meV when squeezed and by −33 meV when stretched, so dE/d ln V is −1.63 eV and dE/dP is 35.7 meV per GPa.", "The least direct gap changes by +40 meV when squeezed and by −40 meV when stretched, so its dE/d ln V is −2.00 eV and its dE/dP is 43.8 meV per GPa.", "The integral of the spin density's size, which is 0.70 μB per atom, changes by −0.15% when squeezed and by +0.14% when stretched, so d ln m/d ln V is 0.07.", "The remaining notes are on the crystal's structure and ground state.", "The crystal lies 11 meV per atom above another structure of this formula, a measured one (COD 7222755) in space group I-4."]}, "run_times": {"this_property": ["r²SCAN+rVV10 relaxation in a fixed cell, 5 runs (14 atoms, 175 k-points, spin-polarised): from 20 s to 30 s (both of those: 2 steps) on 16 vCPUs, summing to 2.0 min.", "r²SCAN+rVV10 single point with band energies, 3 runs (14 atoms, 175 k-points, spin-polarised): from 17 s (bands at 22 k-points) to 20 s (bands at 31 k-points) on 16 vCPUs (AMD EPYC), summing to 55 s.", "Together these used 46 vCPU-minutes."]}}